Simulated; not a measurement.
{"formula": "Cs3AgTe2O8", "space_group": "P-3m1", "property": "orbital make-up of the electronic states", "method": {"name": "r²SCAN, with Löwdin's projections of the states", "program": "our DFT code", "known_error": "In our tests on 61 crystals, our DFT code and VASP agreed within 0.05 eV on a centre and 1 point on a share nine times in ten, but another choice of orbitals often changes a share by 10 to 60% of itself, and typically moves a centre by 0.1 eV, or by 0.3 for an early metal's d and 0.7 for a metal's p."}, "notes": ["Our DFT code projects the states on free atoms' orbitals, made orthogonal by Löwdin's method, and our own script averages over energy, so counts and shares are approximate.", "A shell's centre is the mean energy of the middle 80% of its filled states, over all its element's atoms, and its marks are the means around their 10% and 90% points. Its count includes its share of the bonds, so a formally empty shell has one too.", "What a shell has below the lowest energy that is counted, as in the 2s bands of N, O and F, is left out, so its count can be short.", "Energies are from the valence-band top, and states are counted down to −12 eV, or −17 for Cs 5p and Te 5s. A shell may have gaps between its marks, so its centre is a mean and needn't be a level. Weight in a distant band can pull a mark far out, and the centre too.", "The shares of the highest filled and the lowest empty state are means over any states that are degenerate with them. Those within 0.3 eV can differ, since a flatter band nearby can outweigh that state.", "The empty d shell of Cs isn't projected on, so the other atoms' shares take in part of that weight.", "These states are calculated without spin–orbit coupling, which would split Cs 5p and Te 5p.", "The remaining notes are on the crystal's structure and ground state.", "r²SCAN puts Cu's and Ag's filled d levels too high, so such a compound's gap is typically 0.8 to 1.5 eV too narrow, and can close."], "caution": "Some of these results are doubtful; see the notes after them.", "values": {"filled_shells": {"Cs 5p": {"electrons_per_atom": 5.9, "centre_eV": -6.31, "lower_mark_eV": -6.6, "upper_mark_eV": -5.2}, "Ag 4d": {"electrons_per_atom": 9.9, "centre_eV": -0.9, "lower_mark_eV": -2.2, "upper_mark_eV": -0.1}, "Te 5s": {"electrons_per_atom": 0.7, "centre_eV": -8.51, "lower_mark_eV": -8.6, "upper_mark_eV": -7.5}, "Te 5p": {"electrons_per_atom": 1.4, "centre_eV": -4.31, "lower_mark_eV": -5.5, "upper_mark_eV": -2.6}, "O 2p": {"electrons_per_atom": 5.0, "centre_eV": -2.0, "lower_mark_eV": -5.1, "upper_mark_eV": -0.8}}, "shares_within_0.3_eV_of_the_valence_band_top_percent": {"Ag 4d": 64, "O 2p": 31, "Te 5s": 1, "Te 5p": 1, "the rest": 4}, "shares_within_0.3_eV_of_the_conduction_band_bottom_percent": {"O 2p": 30, "Te 5s": 16, "the rest": 54}, "shares_of_the_highest_filled_state_percent": {"Ag 4d": 63, "O 2p": 33, "Te 5p": 1, "the rest": 3}, "shares_of_the_lowest_empty_state_percent": {"O 2p": 27, "Te 5s": 15, "the rest": 58}}, "structure": {"cell": {"a": 6.376, "c": 8.307}, "sites": [["Cs", "1a", 0, 0, 0], ["Cs", "2d", "1/3", "2/3", 0.3331], ["Ag", "1b", 0, 0, 0.5], ["Te", "2d", "1/3", "2/3", 0.7685], ["O", "2d", "1/3", "2/3", 0.9867], ["O", "6i", 0.1783, 0.8217, 0.689]], "relaxed_in": "r²SCAN", "starting_structure": "a calculated one from the Alexandria database"}, "ground_state": {"method": "r²SCAN", "program": "our DFT code", "energy_above_hull_meV_per_atom": 53, "magnetic_order": "none"}, "notes_on_the_results": {"notes": ["The highest energy at which Cs 5p holds most of the states is −5.97 eV, and the next band begins 1.00 eV above that.", "The rest of the states lies in shells that aren't named, such as most elements' outer s, or in no orbital, as between the atoms. At the conduction-band bottom it is so large that the named shells are a poor description. Most metals' empty p shells aren't projected on, so their neighbours' counts and shares take in part of that weight."]}, "run_times": {"this_property": ["Our DFT code, r²SCAN single point with density of states (14 atoms, 75 k-points, 700-point k-mesh for the density of states): 17 s on 16 vCPUs (Intel Xeon)."]}}